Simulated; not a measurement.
{"material": "amorphous Zn₅₈Ga₂₄Si₁₈ oxide", "nominal_atomic_percent": {"Ga": 10.43, "O": 56.52, "Si": 7.83, "Zn": 25.22}, "how_its_cells_were_made": "The learned potential PET-MAD-S 1.6 cooled 6 melts of about 100 atoms (starting temperature 2800 to 3900 K) at 62 to 85 K/ps, with its pressure corrected to DFT's, to 45% of their starting temperature, and then to 300 K in a few ps. VASP, in r²SCAN+rVV10 without spin, then relaxed each glass's atoms and volume at 0 K. Springs kept the hot anions from pairing. So fast a quench leaves more disorder than a real glass has, and the composition may really crystallise or unmix.", "cell": "Number 3 of 6. One cell's values scatter about the glass's.", "atoms_in_the_cell": {"Ga": 10, "O": 56, "Si": 8, "Zn": 25}, "structure": {"method": "A learned potential's quench, last relaxed in r²SCAN+rVV10 by our DFT code.", "cubic_cell_side_angstrom": 10.64, "positions_angstrom": {"Ga": [[0.52, 4.1, 10.33], [4.94, 7.08, 8.45], [5.55, 3.97, 7.89], [4.54, 0.4, 0.28], [10.24, 5.84, 8.09], [1.55, 7.66, 4.55], [8.39, 7.2, 1.61], [3.25, 8.2, 0.14], [8.01, 3.33, 9.23], [10.44, 4.98, 2.82]], "O": [[9.51, 0.42, 7.02], [7.43, 6.48, 4.88], [9.07, 8.66, 2.61], [2.64, 7.01, 5.98], [6.9, 3.56, 2.65], [8.94, 5.98, 2.88], [0.6, 4.78, 6.9], [9.6, 4.43, 9.27], [1.76, 0.69, 2.31], [0.55, 10.52, 9.0], [3.22, 0.59, 4.52], [3.43, 8.05, 8.87], [5.5, 0.04, 9.43], [9.78, 10.11, 0.47], [5.21, 4.09, 0.67], [10.56, 8.01, 5.25], [8.43, 6.15, 7.34], [8.05, 8.72, 8.73], [2.95, 3.72, 2.69], [4.1, 2.42, 7.58], [5.99, 7.34, 9.91], [3.53, 6.42, 0.66], [0.74, 2.24, 7.9], [3.37, 4.28, 5.37], [0.03, 7.67, 8.08], [6.81, 2.5, 7.91], [4.24, 5.37, 8.16], [2.84, 0.94, 10.47], [6.82, 4.78, 9.1], [5.93, 10.04, 3.72], [6.09, 10.4, 6.42], [1.28, 2.75, 5.42], [8.81, 0.81, 2.4], [2.32, 8.91, 3.51], [8.06, 9.3, 5.25], [9.94, 3.34, 3.37], [0.31, 2.55, 0.7], [1.17, 5.77, 9.35], [6.1, 4.82, 6.29], [7.26, 9.63, 1.11], [0.66, 5.29, 1.22], [2.37, 3.57, 10.19], [6.03, 7.3, 6.93], [9.35, 3.17, 6.32], [5.34, 1.58, 1.52], [0.6, 0.12, 4.49], [6.58, 6.96, 1.98], [4.87, 2.66, 4.3], [1.5, 8.55, 0.4], [7.5, 2.65, 0.3], [4.37, 9.35, 1.06], [4.8, 5.44, 3.68], [9.14, 1.71, 9.22], [1.28, 5.95, 3.68], [9.12, 7.06, 10.62], [7.48, 1.28, 4.84]], "Si": [[8.74, 9.99, 1.71], [6.22, 3.0, 1.26], [4.07, 3.98, 3.88], [7.12, 6.09, 6.4], [0.25, 3.19, 6.6], [10.3, 1.02, 8.33], [2.01, 10.49, 3.71], [6.88, 10.42, 4.98]], "Zn": [[5.52, 5.95, 0.63], [8.94, 7.57, 4.35], [6.78, 5.41, 3.35], [5.85, 8.78, 2.23], [0.41, 1.91, 3.78], [0.46, 6.99, 0.11], [7.31, 8.96, 7.07], [2.7, 2.15, 8.92], [4.83, 1.0, 3.39], [3.05, 5.25, 9.67], [1.89, 7.56, 7.79], [1.7, 5.14, 5.41], [3.27, 2.2, 5.74], [5.48, 0.99, 7.8], [9.88, 9.02, 9.29], [1.16, 10.49, 0.4], [9.28, 1.68, 0.61], [7.76, 6.58, 9.27], [2.25, 2.4, 1.26], [4.38, 5.98, 5.72], [8.07, 1.83, 6.59], [8.22, 2.4, 3.44], [10.06, 9.81, 5.7], [2.52, 5.5, 2.02], [6.71, 9.31, 9.94]]}}, "density": {"method": "The volume that VASP's r²SCAN+rVV10 gave after the learned potential's quench.", "known_error": "It was 4% from the measured density (root mean square) in 45 oxide glasses and dense films.", "g_per_cm3": 4.76}, "thermal_conductivity": {"method": "Calculated by the harmonic theory of Allen and Feldman, in r²SCAN+rVV10 without spin, by our plane-wave PAW DFT code. That relaxed the cell's atoms again at its volume, to 0.003 eV/Å, and found its force constants by perturbation theory, at 500 eV and Γ. They were interpolated to 4×4×4 wavevectors, with the long-ranged forces of the Born charges. A mode's diffusivity sums its couplings to the others by the heat flux, and we gave that sum's delta function a Gaussian's standard deviation of 1.1 meV, which is four spacings of the lower half of the modes. The modes have Bose–Einstein statistics, and the structure is frozen at every temperature. Anharmonicity, the long free paths of sound waves, any electrons' heat and a film's interfaces are left out.", "known_error": "It usually reads low, and it failed its check on films. For about 55 bulk oxide glasses at room temperature, it gave a median 0.8 of the measured value, and 0.65 to 1.1 for eight in ten. About a quarter of those were measured as diffusivities, which we multiplied by our own heat capacities. For 19 oxide and nitride films the median was 0.8 too, but that range was 0.5 to 1.6, and it predicted the changes between one laboratory's films no better than assuming none. In–Zn and In–Ga–Zn oxides read 0.45 to 0.75, and no oxide of Hf or Zr could be checked. Other temperatures are nearly unchecked, and the cold values can be much lower still, as Si₃N₄'s was at 100 K.", "at_300_k_w_per_m_k": 0.684, "along_x_y_and_z_at_300_k_w_per_m_k": [0.658, 0.697, 0.698], "by_temperature_w_per_m_k": {"100 K": 0.411, "150 K": 0.526, "200 K": 0.6, "250 K": 0.649, "300 K": 0.684, "400 K": 0.727, "500 K": 0.752, "600 K": 0.767}}, "dielectric_response": {"method": "Perturbation theory in r²SCAN+rVV10 by our DFT code, on a shifted 2×2×2 mesh, with the ions' part from the harmonic modes at Γ. One soft mode can dominate that part in a cell.", "known_error": "These weren't themselves checked against measurements. In 356 oxide cells both constants were a median 2% above those of a method in VASP, whose static constant erred by about 25% against measured oxides. That one was 1.6 to 1.8 times too high for five of nine films with much La or Zr, and only 0.4 to 0.6 of the four highest measured constants, those of Nb₂O₅, SrTa₂O₆, LaLuO₃ and a bismuth borate.", "electronic_dielectric_constant": 3.4, "static_dielectric_constant": 11.4, "mean_born_charges_e": {"Ga": 2.81, "O": -1.9, "Si": 3.1, "Zn": 2.13}}, "run_times": ["r²SCAN+rVV10 relaxation, perturbation theory with a field and Allen–Feldman sums in our DFT code (99 atoms): 632 s on 16 vCPUs (AMD EPYC)."]}